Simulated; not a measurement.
{"formula": "Rb2ZnPd2O6", "space_group": "C2/m", "property": "spin–orbit splittings at the band edges", "method": {"name": "r²SCAN with spin–orbit coupling", "program": "dft", "known_error": "In our tests on 11 semiconductors with no atom heavier than tellurium, r²SCAN's split-off energies were typically 5% under the measured ones (in Carrier and Wei, arXiv:cond-mat/0403409), while its gaps are usually too narrow, and its spin splittings have had only one test against measurement (Sakano et al., arXiv:1205.3005)."}, "notes": ["The bands, and so the gap, were made self-consistent with spin–orbit coupling, with no atom moved.", "The crystal has an inversion, which with time reversal keeps every level twofold, so no band's spins are split.", "Coordinates of k are in the reciprocal axes of the conventional cell.", "The remaining notes are on the crystal's structure and ground state.", "The gap of an oxide of Zn, Cd, In or tetravalent Sn in r²SCAN is often half the real one."], "values": {"r²SCAN_gap_without_the_coupling_eV": 1.69, "r²SCAN_gap_with_the_coupling_eV": 1.69, "valence_top_at": "near k = (0.23, 0.98, 0.35)", "conduction_bottom_at": "near k = (0.63, 0, −0.4)", "valence_spin_splitting_meV": 0, "valence_spin_splitting_coefficient_α_eV_Å": 0, "conduction_spin_splitting_meV": 0, "conduction_spin_splitting_coefficient_α_eV_Å": 0}, "structure": {"cell": {"a": 5.366, "b": 9.33, "c": 6.576, "beta": 104.9}, "sites": [["Rb", "4g", 0, 0.1651, 0], ["Zn", "2c", 0, 0, 0.5], ["Pd", "4h", 0, 0.3339, 0.5], ["O", "4i", 0.2964, 0, 0.3385], ["O", "8j", 0.2224, 0.1727, 0.659]], "relaxed_in": "r²SCAN", "starting_structure": "a guess, made by putting other elements into another crystal's structure, and relaxing or resizing it with learned potentials"}, "ground_state": {"method": "r²SCAN", "program": "dft", "energy_above_hull_meV_per_atom": 0, "magnetic_order": "none"}, "notes_on_the_results": {"notes": ["Without the coupling, neither edge is a threefold level that lies clear of the other bands, so no split-off energy is given."]}, "run_times": {"this_property": ["r²SCAN+SOC single point with band energies (11 atoms, 75 k-points, with a search for the band edges over many further k-points): 15 s on 16 vCPUs (Intel Xeon)."]}}